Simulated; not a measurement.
{"formula": "Rb4TlY3O8", "space_group": "R-3m", "property": "spin–orbit splittings at the band edges", "method": {"name": "r²SCAN with spin–orbit coupling", "program": "dft", "known_error": "In our tests on 11 semiconductors with no atom heavier than tellurium, r²SCAN's split-off energies were typically 5% under the measured ones (in Carrier and Wei, arXiv:cond-mat/0403409), while its gaps are usually too narrow, and its spin splittings have had only one test against measurement (Sakano et al., arXiv:1205.3005)."}, "notes": ["The bands, and so the gap, were made self-consistent with spin–orbit coupling, with no atom moved.", "The crystal has an inversion, which with time reversal keeps every level twofold, so no band's spins are split.", "Coordinates of k are in the reciprocal axes of the conventional cell.", "The remaining notes are on the crystal's structure and ground state.", "The gap in r²SCAN is typically 20 to 30% too narrow, by our tests."], "values": {"r²SCAN_gap_without_the_coupling_eV": 2.06, "r²SCAN_gap_with_the_coupling_eV": 2.06, "valence_top_at": "zone-boundary point k = (0.5, 0, 0.5)", "conduction_bottom_at": "Γ", "valence_spin_splitting_meV": 0, "valence_spin_splitting_coefficient_α_eV_Å": 0, "conduction_spin_splitting_meV": 0, "conduction_spin_splitting_coefficient_α_eV_Å": 0}, "structure": {"cell": {"a": 6.954, "c": 19.529}, "sites": [["Rb", "3a", 0, 0, 0], ["Rb", "9e", 0.5, 0, 0], ["Tl", "3b", 0, 0, 0.5], ["Y", "9d", 0.5, 0, 0.5], ["O", "6c", 0, 0, 0.2247], ["O", "18h", 0.1634, 0.8366, 0.1062]], "relaxed_in": "r²SCAN", "starting_structure": "a calculated one from the Alexandria database"}, "ground_state": {"method": "r²SCAN", "program": "dft", "energy_above_hull_meV_per_atom": 18, "magnetic_order": "none"}, "notes_on_the_results": {"notes": ["Without the coupling, neither edge is a threefold level that lies clear of the other bands, so no split-off energy is given."]}, "run_times": {"this_property": ["r²SCAN+SOC single point with band energies (16 atoms, 50 k-points, with a search for the band edges over many further k-points): 14 s on 16 vCPUs (Intel Xeon)."]}}